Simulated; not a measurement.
{"formula": "SrAg2NpBr8", "space_group": "P-1", "property": "effective masses", "method": {"name": "r²SCAN+rVV10 without spin–orbit coupling or phonons, as the bare bands' conductivity masses, averaged over each edge's carriers at 300 K", "program": "The DFT code and BoltzTraP2 26.3.1"}, "notes": ["A carrier's mass is the harmonic mean over directions.", "The distance to the next band is the least at one k-point, among the states within 0.1 eV of the edge.", "A density-of-states mass is that of one band with both spins which would hold as many carriers.", "The moments are held in their order, which a real crystal may have lost at 300 K. Another order, even of nearly the same energy, can halve or double a heavy mass.", "In reality an actinide's 5f bands are much changed by spin–orbit coupling and by correlation, which are left out, so the figures for any edge that is made of them are only a rough guide.", "Coordinates of k are in the reciprocal axes of the conventional cell.", "The remaining notes are on the crystal's structure and ground state.", "A partly filled 5f shell has several states in r²SCAN, and a calculation can end in one that is up to 0.1 eV per atom above the lowest, with another gap and another ranking of the magnetic orders.", "The ground state's moments on neptunium are the spins alone, without the orbital moments that spin–orbit coupling brings. The real moments on neptunium, and their order, may be quite different, or they may vanish.", "r²SCAN puts the filled 5f levels of neptunium too high and the empty ones too low, so the real gap may be much wider than r²SCAN's, as it was by 1.5 to 2 eV in our tests of three dioxides.", "r²SCAN+rVV10 can choose the wrong magnetic order, or give one to a crystal that really has none."], "caution": "Some of these results are doubtful; see the notes after them.", "values": {"electron_mass_mₑ": 16, "electron_masses_by_direction_mₑ": {"at 7° from c": 8.6, "at 19° from [1−10]": 21, "at 16° from [110]": 43}, "electron_density_of_states_mass_mₑ": 7.7, "effective_density_of_conduction_states_at_300_K_per_cm3": 5.4e+20, "conduction_bottom_at": "zone-boundary point k = (0, 0, 0.5)", "distance_to_the_next_conduction_band_of_its_spin_eV": 0.02, "distance_to_the_conduction_bottom_of_the_other_spin_eV": 0.67, "hole_mass_mₑ": 3.5, "hole_masses_by_direction_mₑ": {"at 5° from c": 1.8, "at 12° from [1−10]": 4.4, "at 16° from [110]": 14}, "hole_density_of_states_mass_mₑ": 5.2, "effective_density_of_valence_states_at_300_K_per_cm3": 2.9e+20, "valence_top_at": "near k = (0.46, 0.37, 0.52)", "distance_to_the_next_valence_band_of_its_spin_eV": 0.1, "distance_to_the_valence_top_of_the_other_spin_eV": 0.01}, "structure": {"cell": {"a": 6.76, "b": 6.863, "c": 8.874, "alpha": 70.9, "beta": 89.62, "gamma": 78.57}, "sites": [["Ag", "2i", 0.5102, 0.2908, 0.1926], ["Sr", "1a", 0, 0, 0], ["Np", "1b", 0, 0, 0.5], ["Br", "2i", 0.0833, 0.2758, 0.2029], ["Br", "2i", 0.1296, 0.232, 0.6674], ["Br", "2i", 0.3794, 0.7601, 0.5147], ["Br", "2i", 0.4196, 0.7389, 0.0879]], "relaxed_in": "r²SCAN+rVV10", "starting_structure": "a calculated one from the Alexandria database"}, "ground_state": {"method": "r²SCAN+rVV10", "program": "dft", "energy_above_hull_meV_per_atom": 40, "magnetic_order": "ferromagnetic", "kind_of_order_is_decided_in_this_method": false}, "notes_on_the_results": {"notes": ["HSE06 puts the conduction bottom at zone-boundary point k = (0.5, 0, 0), so the electrons' masses may differ from these.", "The gap of these bands, 1.00 eV, is well under HSE06's, 2.05, so their edges may be other states than the real ones, or have other shapes.", "The remaining notes are on the crystal's structure and ground state.", "The magnetic order is undecided, since the lowest states are too close to rank with confidence."], "on_the_method": {"known_error": "We have no test on magnets or on bands as narrow as its electrons' and holes', whose masses depend strongly on the functional, and whose real carriers often hop as small polarons."}}, "run_times": {"this_property": ["r²SCAN+rVV10 single point with band energies, 6 runs (12 atoms, 120 k-points, spin-polarised): from 71 s (bands at 128 k-points) to 4.1 min (bands at 294 k-points) on 16 vCPUs, summing to 16 min.", "BoltzTraP2, band interpolation and Boltzmann transport (12 atoms, 9 bands, 456 irreducible k-points): 8 s on 4 vCPUs (AMD EPYC).", "Together these used 4.3 vCPU-hours."]}}